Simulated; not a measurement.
{"formula": "Sr3Ti2O7", "space_group": "I4/mmm", "property": "relaxed structure and ground state", "method": {"name": "PBEsol", "program": "dft", "in_general": "The crystal is relaxed with density functional theory in a plane-wave PAW code, using PBEsol, a GGA functional, with spin. DFT starts from a learned potential's guess (PET-MAD or PET-OMat) where that lies near the starting structure, and from the starting structure too where the guess goes far. A few collinear magnetic orders are tried wherever a moment survives, and the relaxation keeps the starting symmetry unless such an order lowers it. All this is at 0 K, for perfectly ordered crystals, without zero-point energy, spin–orbit coupling, a Hubbard U or long-range dispersion forces."}, "values": {"volume_Å3_per_atom": 12.72, "density_g_per_cm3": 5.12, "formation_energy_eV_per_atom": -3.2, "band_gap_eV": 1.93, "least_direct_gap_eV": 2.18, "magnetic_order": "none"}, "structure": {"cell": {"a": 3.886, "c": 20.214}, "sites": [["Sr", "2a", 0, 0, 0], ["Sr", "4e", 0, 0, 0.1842], ["Ti", "4e", 0, 0, 0.4022], ["O", "2b", 0, 0, 0.5], ["O", "4e", 0, 0, 0.3059], ["O", "8g", 0, 0.5, 0.0963]], "relaxed_in": "PBEsol", "starting_structure": "a measured one from the Crystallography Open Database", "before_relaxation": {"space_group": "I4/mmm", "cell": {"a": 3.899, "c": 20.4}, "sites": [["Sr", "2a", 0, 0, 0], ["Sr", "4e", 0, 0, 0.185], ["Ti", "4e", 0, 0, 0.405], ["O", "2b", 0, 0, 0.5], ["O", "4e", 0, 0, 0.31], ["O", "8g", 0, 0.5, 0.095]]}}, "measured": ["Measured at an unlisted temperature: a = 3.899 Å and c = 20.400 Å (Roczniki Chemii 33, 239, 1959; COD 1530317). The relaxed volume is 1.6% smaller. In the measured cell, the relaxed fractional coordinates put every atom within 0.09 Å of its measured place."], "notes_on_the_results": {"notes": ["Relaxed Sr₃Ti₂O₇: space group I4/mmm, 12 atoms in the primitive cell, 12.72 Å³ per atom, 5.12 g/cm³", "Neighbours: Sr1 has 12 O at 2.75 Å [SrO₁₂ cuboctahedron]. Sr2 has 9 O (1 at 2.46, 4 at 2.63 and 4 at 2.75 Å). Ti has 6 O (4 at 1.94, 1 at 1.95 and 1 at 1.98 Å) [TiO₆ octahedron]. O1 has 2 Ti at 1.98 Å (180° apart) and 4 Sr at 2.75 Å. O2 has 1 Ti at 1.95 Å and 5 Sr (1 at 2.46 and 4 at 2.75 Å). O3 has 2 Ti at 1.94 Å (178° apart) and 4 Sr (2 at 2.63 and 2 at 2.75 Å). The shortest Sr–Ti distance is 3.26 Å, Sr–Sr 3.72 Å and Ti–Ti 3.89 Å.", "Formation energy: −3.200 eV per atom, from fcc Sr (space group Fm-3m), ω-Ti (space group P6/mmm; PBEsol puts this form 14 meV per atom lower than hcp Ti) and O₂ molecules.", "Magnetism: no moments survive from a start with parallel spins.", "Band gap (PBEsol): 1.93 eV, indirect, from the zone-boundary point k = (0.5, 0.5, 0) to Γ. The least direct gap is 2.18 eV, at Γ. Here k is in the reciprocal axes of the conventional cell."]}, "run_times": {"this_calculation": ["PBEsol single point, 2 runs (12 atoms): 5 s (64 k-points, spin-polarised) and 6 s (256 k-points) on 4 vCPUs.", "PBEsol relaxation (12 atoms, 64 k-points, 6 steps): 6 s on 4 vCPUs (Intel Xeon).", "PBEsol single point with band energies, 2 runs (12 atoms, 72 k-points): 6 s (bands at 56 k-points) and 6 s (bands at 20 k-points) on 4 vCPUs (Intel Xeon).", "Together these used 1.9 vCPU-minutes."]}}